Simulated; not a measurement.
{"formula": "LiGaSi2O6", "space_group": "C2/c", "property": "point defect", "of": {"defect": "Ga on Li's site"}, "method": {"name": "HSE06 supercell at one k-point, with the atoms held where r²SCAN left them after a search in PBEsol, and corrected for its size", "program": "VASP 6.6.1, with our DFT code for the band gap and the permittivities, and pydefect 0.10.1 for the correction"}, "notes": ["Charges from +2 to 0 were calculated, in a supercell of 80 atoms whose images lie 9.6 Å apart. There, at one mean-value k-point, away from Γ, VASP relaxed eleven defect structures with PBEsol, and then, with r²SCAN, the best at each charge that the defect held. A relaxation stops, often at its first step in the second functional, once it is predicted to gain under 4 meV more in the first or 8 meV in the second, and that gain is counted. One that runs out of steps may have up to 50 meV left. The size correction (after Kumagai and Oba) uses a static permittivity of 7.3 to 9.6 by axis.", "Only the nearest neighbours are listed, so longer bonds may be left out.", "The remaining notes are on the crystal's structure and ground state.", "The gap in r²SCAN is typically 20 to 30% too narrow, by our tests."], "caution": "Some of these results are doubtful; see the notes after them.", "structure": {"cell": {"a": 9.563, "b": 8.594, "c": 5.274, "beta": 110.34}, "sites": [["Li", "4e", 0, 0.243, 0.25], ["Ga", "4e", 0, 0.5987, 0.25], ["Si", "8f", 0.2026, 0.0912, 0.7383], ["O", "8f", 0.114, 0.4159, 0.1444], ["O", "8f", 0.133, 0.2616, 0.6707], ["O", "8f", 0.1432, -0.0034, 0.4537]], "relaxed_in": "r²SCAN", "starting_structure": "a measured one from the Crystallography Open Database"}, "values": {"host_band_gap_eV": 6.51, "stable_charges": [2, 1, 0], "further_charges_may_be_stable": true, "transition_levels": [{"charges": "+2/+1", "above_valence_band_eV": 3.79, "below_conduction_band_eV": 2.73}, {"charges": "+1/0", "above_valence_band_eV": 4.16, "below_conduction_band_eV": 2.35}]}, "ground_state": {"method": "r²SCAN", "program": "our DFT code", "energy_above_hull_meV_per_atom": 13, "magnetic_order": "none"}, "notes_on_the_results": {"notes": ["The perfect crystal gains by a distortion that a defect or a carrier set off in another calculation, so it is probably unstable at 0 K, and these numbers are for the undistorted form.", "VASP then ran HSE06 on three of the defect's structures and on the perfect cell, with the atoms held. Those are the states that were stable in r²SCAN or might become so, and the hybrid hasn't tested any other charge. The valence-band top is the perfect cell's highest level, moved by r²SCAN's step from its k-point to the true top, and the gap of 6.5 eV is HSE06's by our DFT code.", "As the Fermi level rises through the gap, the defect's charge goes from +2 to +1, then 0. (+2/+1) lies 3.79 eV above the valence-band top and 2.73 eV below the conduction-band bottom. (+1/0) lies 4.16 eV above the valence-band top and 2.35 eV below the conduction-band bottom. No negative state was found to be stable in the gap.", "Counting from the valence-band top, the study from r²SCAN's energies, in the same gap, has (+2/+1) at 3.73 eV; (+1/0) at 4.22 eV.", "At a charge of +2, it has 6 O at 1.97 to 2.28 Å, where Li had 4 O at 2.03 to 2.15 Å. At a charge of +1, with one unpaired electron and 62% of the atoms' spin on one Ga, it has 4 O at 2.03 to 2.11 Å, where Li had 4 O at 2.03 to 2.15 Å. At a charge of 0, it has 6 O at 2.27 to 2.60 Å, where Li had 6 O at 2.03 to 2.55 Å.", "No run was made at a negative charge, since the search stops where PBEsol shows no level of the defect's own for more electrons, so such a state isn't ruled out.", "HSE06 often makes so wide a gap too narrow, by a few tenths of an eV or, in the widest, by over 2 eV, so levels may lie further from one edge or both than is given, and one just inside the true gap may be missed.", "Another form of this crystal is 1 meV per atom lower, so this one may be unstable to a distortion that this supercell can't hold."], "on_the_method": {"known_error": "This sort of defect wasn't checked systematically, but donors' levels deeper than 0.1 eV were 0.3 eV from measured ones on average, and anion vacancies' 0.5 eV."}}, "run_times": {"this_property": ["Our DFT code, r²SCAN single point (20 atoms, 48 k-points): 9 s on 4 vCPUs (AMD EPYC).", "Our DFT code, HSE06 single point with band energies (20 atoms, 30 k-points, bands at 1 k-point): 46 s on 16 vCPUs (AMD EPYC).", "Our DFT code, r²SCAN single point with band energies (20 atoms, 96 k-points, bands at 4 k-points): 13 s on 4 vCPUs (AMD EPYC).", "Our DFT code, r²SCAN DFPT Γ-point phonons, permittivity and Born charges with their ground state (20 atoms, 48 k-points, further k-points of its own for the field's response): 27 s on 16 vCPUs (AMD EPYC).", "pydefect, finite-size charge corrections, 10 runs: 2 s each on 4 vCPUs (AMD EPYC), summing to 20 s.", "Its runs, timed or not, include those on the perfect crystal, and the semilocal search for the defect's structures."]}}